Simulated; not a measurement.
{"formula": "Hg3AsSe4Br", "space_group": "P6_3mc", "property": "band gap", "method": {"name": "HSE06, without phonons or spin–orbit coupling, but for the values that name the coupling", "program": "dft", "known_error": "In our tests on 150 semiconductors to which it gave 1 to 4 eV, HSE06 missed the measured gap by 0.3 eV on average, and was up to about 1 eV too narrow in ionic ones."}, "notes": ["HSE06's band edges were sought on its k-mesh, at points where the ground state's bands lie at or near their edges, and where its own levels pointed to a narrower gap. So a place that symmetry doesn't fix is usually taken from those bands, and is only rough.", "The change that spin–orbit coupling makes to the gap is from HSE06 made self-consistent with it.", "Coordinates of k are in the reciprocal axes of the conventional cell."], "structure": {"cell": {"a": 7.768, "c": 9.442}, "sites": [["Hg", "6c", 0.4971, 0.5029, 0], ["As", "2a", 0, 0, 0.02], ["Se", "2b", "1/3", "2/3", 0.1422], ["Se", "6c", 0.1496, 0.8504, 0.3779], ["Br", "2b", "1/3", "2/3", 0.7182]], "relaxed_in": "r²SCAN+rVV10", "starting_structure": "a measured one from the Crystallography Open Database"}, "values": {"band_gap_eV": 1.91, "gap_type": "indirect", "valence_top_at": "near k = (0.25, 0.25, 0)", "conduction_bottom_at": "near k = (0, 0, 0.33)", "least_direct_gap_eV": 2.19, "least_direct_gap_at": "near k = (0, 0, 0.3)", "band_gap_with_spin_orbit_eV": 1.88, "least_direct_gap_with_spin_orbit_eV": 2.06}, "measured": ["The measured optical gap is 2.1 eV, taken as an indirect gap, at an unstated temperature, from a Tauc plot of absorption, on a single crystal, taken here to be of the form with space group P6_3mc (Chen et al., Materials Horizons, 2023).", "A measured optical gap includes the effect of vibrations, which usually narrow it, by as much as 1 eV in the widest gaps. The exciton's binding lowers it too, and only some calculations include that. It can lie above a calculated one where the gap is indirect or forbidden, or where it is read from a Tauc plot, which depends on the kind of transition that is assumed."], "ground_state": {"method": "r²SCAN+rVV10", "program": "dft", "energy_above_hull_meV_per_atom": 0, "band_gap_eV": 1.43, "band_gap_with_spin_orbit_eV": 1.4, "magnetic_order": "none"}, "run_times": {"this_property": ["HSE06 single point with band energies (18 atoms, 48 k-points, bands at 5 k-points): 66 s on 32 vCPUs (AMD EPYC).", "HSE06 single point with band energies (18 atoms, 18 k-points, bands at 4 k-points): 51 s on 16 vCPUs (AMD EPYC).", "HSE06+SOC single point with band energies (18 atoms, 18 k-points, bands at 4 k-points): 5.2 min on 32 vCPUs (AMD EPYC).", "Together these used 3.6 vCPU-hours."]}}